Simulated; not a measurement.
{"title": "HF replacing Cl on (*O)₃SiCl, with H₂O as the proton's relay, on α-cristobalite SiO₂(101) with 4.9 single silanols per nm²", "sort": "exchange of an end group", "process": "chemical etching, by neutral molecules or atoms in a vacuum, with no ions, light or solvent", "equation": "(*O)₃SiCl + HF(g) + H₂O(g) → (*O)₃SiF + HCl(g) + H₂O(g)", "notation": "A star marks an atom that is bound to the rest of the solid, a dot a dangling bond, and (g) one molecule or atom in the gas.", "surface": "α-cristobalite SiO₂(101) with 4.9 single silanols per nm². On the reacting Si atom, Cl took the place of OH.", "molecules": ["HF, hydrogen fluoride", "H₂O, water"], "series": [{"series": "A molecule breaks one of a surface atom's bonds (the etchant: HF; the surface: α-cristobalite SiO₂(101) with 4.9 single silanols per nm²; the site: 1; the bond: to Cl; the atom's end groups: Cl; the atom's bonds to the solid: 3)", "what_changes": "the proton's relay", "here": "H₂O"}, {"series": "A molecule breaks one of a surface atom's bonds (the etchant: HF; the proton's relay: H₂O; the surface: α-cristobalite SiO₂(101) with 4.9 single silanols per nm²; the site: 1; the atom's bonds to the solid: 3; the kind of bond: an end group's)", "what_changes": "the atom's end groups", "here": "Cl, bond to Cl"}, {"series": "A molecule breaks one of a surface atom's bonds (the etchant: HF; the proton's relay: H₂O; the atom's end groups: Cl; the atom's bonds to the solid: 3; the kind of bond: an end group's)", "what_changes": "the surface and its site", "here": "α-cristobalite SiO₂(101) with 4.9 single silanols per nm²; site 1; (*O)₃SiCl; bond to Cl"}], "method": {"slab": "The slab was cut from the bulk crystal, with two sheets of tetrahedra. Its lowest layers are held at the bulk's places, and their cut bonds are capped with H. Its top was annealed with the learned potential PET-MAD-S 1.6, and r²SCAN+rVV10 then chose among several forms. For this record DFT relaxed all but the 40 held atoms of the slab's 111 (Si₃₂H₁₅O₆₃Cl), in a periodic cell of 12.86 by 12.86 Å at 99° (1.63 nm²) that is 25 Å high. The cell's sides and the held atoms' places were set beforehand, with our DFT code, another plane-wave PAW code.", "dft": "Plane-wave PAW DFT in VASP 6.6.1, with a cutoff of 500 eV, the Γ point alone, Gaussian smearing of 0.01 eV and a dipole correction. Each gas is one molecule in a box, at the same cutoff. The PAW datasets are VASP's Cl_h, F_GW_new, H_GW, O_GW_new and Si, whose projectors are applied in real space on slabs. Structures were converged on r²SCAN+rVV10's own forces, to 0.03 eV/Å unless a doubt says otherwise, by our optimiser, in which a learned potential only chooses the next point. Each energy is then a single point from a fresh start, with its total moment held at a whole number. Where a closed shell on a slab had orbitals that polarise easily, or a narrow gap, a start with opposed moments was tried too, and a triplet if that won, if the gap was narrow or, in r²SCAN+rVV10, if one atom had filled and empty levels close together. A molecule with a small gap was tried at other total moments. Other methods began from r²SCAN+rVV10's moments, and on a slab kept an open shell's total. The lowest state is given, and that search can miss a lower one. The values in HSE06-D3(BJ), rev-vdW-DF2 and RPBE are such single points on r²SCAN+rVV10's structures, and not those methods' own minima or saddles. RPBE has no dispersion term, so can put a state that dispersion binds, as it does a large adsorbed molecule, far too high. Short launches in RPBE start each run, seed its spins, and print the charges of r²SCAN+rVV10's orbitals, which they then hold still. Their energies and forces, of which VASP can warn, aren't used. HSE06's exact exchange is on VASP's coarser grid (PRECFOCK = Fast), which by an estimate puts about 1% of such cases off by 0.02 to 0.05 eV, or over 10% of a small value.", "search": "Paths were searched with the potential PET-MAD (PET-MAD-S 1.6, learned from r²SCAN without spin), with D3(BJ) added. From 1 choice of reacting atoms it relaxed 179 poses with the bonds half made, tried to climb from 28 of them to saddles, and drove the bonds from 16 other starts, and found 28 paths, repeats included. 7 of the lowest paths were then tried in DFT. The record gives one that runs downhill from the gas if there is one, and otherwise the lowest, preferring those without side reactions. Each saddle has a negative curvature in DFT, and was followed down on both sides. A lower path, or another reaction altogether, may exist. Any barrier between the gas and the path's start wasn't searched for in DFT. Beside those counts, a second search from 40 new starts, with another learned potential, offered DFT two further paths. The lowest product was also sought by a second search, from new starts. Adsorbed forms were then sought again, by 234 relaxations on PET-MAD, this time also keeping those in which a proton passes to a base. DFT relaxed 1 of the new forms, which gave the adsorbed complex.", "clusters": "A value “on a cluster” is the slab's in HSE06-D3(BJ), plus the named method's less HSE06-D3(BJ)'s on H6ClFO4Si, which is cut from each structure around the reacting atoms, with H on its 3 cut bonds. A gas is its own cluster. Those runs are PySCF's, all-electron and scalar-relativistic (X2C), with density fitting and no counterpoise correction. The functionals are in x2c-TZVPPall with added diffuse functions, and the VV10 and rVV10 terms are evaluated on densities that were converged without them. CCSD(T) is on restricted Hartree–Fock orbitals in x2c-TZVPPall, with a frozen core, and without the empty natural orbitals that MP2 and HSE06 hardly fill. MP2 adds those orbitals and the step to x2c-QZVPPall with diffuse functions, without extrapolating. Whatever the cluster leaves out, such as most of a molecule's binding by dispersion, stays the hybrid's. As a test of the cut, the change from r²SCAN+rVV10 to HSE06-D3(BJ) in the barrier differs by 0.03 eV between cluster and slab, or 3% of that value. In six steps of deposition, ωB97M-V's values on a cluster lay a mean 0.07 eV (6%) from its values on the whole slab in our DFT code, mostly binding more, and 0.19 eV (25%) for one adsorption.", "zero_point_terms": "They are harmonic, from the vibrations of 10 atoms at and around the reacting bonds, with all the others held. DFT's are from central differences of 0.03 Å, which soften the turning of an X–H, so that a free H₂'s or HF's reads up to about 200i cm⁻¹. "}, "known_errors": ["Where 17 saddles from the same search were set against experiments, mostly for small molecules on silicon and metals, r²SCAN+rVV10's energy from the gas was off by 0.38 eV on average (70% of their mean size), and too low in 16. Against seven measured activation energies of eliminations from silanes, halodisilanes and germanes in the gas, r²SCAN+rVV10 with zero-point terms was off by 0.18 eV on average (8%), and missed our mark on the changes between like reactions (0.28 eV off, or about 100% of their mean size). On those molecules ωB97M-V (7%) and CCSD(T) (5%) met our marks. The highest step of one atom's removal didn't predict the measured activation energies of eight whole etches of Si and SiO₂, and missed our mark. Three of those, all by halogens or their atoms, had a stage for which no path to a stable product was found, and the other five were off by 0.8 eV on average (about 80%). These checks, and any counts of repeated searches, are from calculations in our DFT code, another code. The quickest 26 of 28 steps that were searched afresh in both codes had the same sort of outcome, though in one a search found only a part of the path. Their r²SCAN+rVV10 barriers and other energies differed by a mean 0.018 eV (under 2%), and by at most 0.05 eV but for two reaction energies (0.13 and 0.28 eV), whose searches probably found different products. The other 2 weren't compared.", "In a random 44 steps with a whole barrier, a harder search from another seed moved that by a mean 0.04 eV (3%), and lowered no highest saddle by over 0.05 eV, but in two it found only a barrier 0.3 or 0.5 eV (5 or 48%) higher. Of eight with a partial or stray path, it lowered one by 1.05 eV (75% of those barriers' mean). Of 11 with no barrier, it gave a saddle in one. ", "Energies are electronic ones, extrapolated to no smearing, with no zero-point, thermal or entropy terms and no spin–orbit coupling. They hold for this slab and coverage, and the slab's size wasn't varied for this case.", "A lower adsorbed form may still lie nearby. "], "reacting_bonds": {"mechanism_searched": "The reacting Si atom gains F, and the Cl atom from which it parts gains H. The proton goes by way of H₂O, which takes it and gives up one of its own.", "site_and_mechanism": "by a relay", "bonds_to_form": ["Si81–F112", "O114–H113", "Cl111–H115"], "bonds_to_break": ["F112–H113", "O114–H115", "Si81–Cl111"]}, "outcome": "Two saddles were found on the path. After that the atoms had to be dragged into the product's bonding, and fell out of it when they were let go, so the path's end is no minimum. The step's largest rise is from intermediate 2 to the products apart.", "values": [{"quantity": "barrier", "definition": "The energy of saddle 1 less that of the adsorbed complex. It's the path's largest rise from a minimum to a later saddle. The path itself starts 0.10 eV above the latter, and no barrier between those two was calculated.", "eV": {"r²SCAN+rVV10": 1.09, "CCSD(T) on a cluster": 1.3, "HSE06-D3(BJ)": 1.26, "rev-vdW-DF2": 1.15, "RPBE": 1.53, "ωB97M-V on a cluster": 1.19}, "agreement": "The slab's 3 methods with dispersion span 0.17 eV, or 16% of r²SCAN+rVV10's value.", "zero_point_term_to_add_eV": {"r²SCAN+rVV10": -0.02}}, {"quantity": "saddle's energy from the gas", "definition": "The energy of saddle 1 less that of the reactants apart. It's negative where the saddle lies below the gas's level.", "eV": {"r²SCAN+rVV10": -0.32, "CCSD(T) on a cluster": 0.09, "HSE06-D3(BJ)": -0.07, "rev-vdW-DF2": -0.16, "RPBE": 0.74, "ωB97M-V on a cluster": -0.07}, "agreement": "The slab's 3 methods with dispersion agree on the sign, and span 0.25 eV, or 78% of r²SCAN+rVV10's value. RPBE, without dispersion, has the opposite sign to r²SCAN+rVV10. CCSD(T) on a cluster has the opposite sign to r²SCAN+rVV10.", "zero_point_term_to_add_eV": {"r²SCAN+rVV10": 0.16}}, {"quantity": "largest rise", "definition": "Each method's own largest rise from one state to a later one, between the reactants and the products, among the states that it calculated. In r²SCAN+rVV10 it's from intermediate 2 to the products apart.", "eV": {"r²SCAN+rVV10": 1.14, "CCSD(T) on a cluster": 1.3, "HSE06-D3(BJ)": 1.26, "rev-vdW-DF2": 1.15, "RPBE": 1.53, "ωB97M-V on a cluster": 1.19}, "agreement": "The slab's 3 methods with dispersion span 0.12 eV, or 11% of r²SCAN+rVV10's value.", "zero_point_term_to_add_eV": {"r²SCAN+rVV10": -0.22}}, {"quantity": "adsorption energy", "definition": "The energy of the adsorbed complex less that of the reactants apart. It's negative where the gas binds, before it reacts. Only places near the reacting sites were searched.", "eV": {"r²SCAN+rVV10": -1.41, "CCSD(T) on a cluster": -1.2, "HSE06-D3(BJ)": -1.32, "rev-vdW-DF2": -1.31, "RPBE": -0.79, "ωB97M-V on a cluster": -1.26}, "agreement": "The slab's 3 methods with dispersion agree on the sign, and span 0.10 eV, or 7% of r²SCAN+rVV10's value. RPBE, without dispersion, has the same sign as r²SCAN+rVV10.", "zero_point_term_to_add_eV": {"r²SCAN+rVV10": 0.18}}, {"quantity": "reaction energy", "definition": "The energy of the products apart less that of the reactants apart. It's negative where the step releases energy. The surface after was relaxed from this path's end, and may not be in its lowest form.", "eV": {"r²SCAN+rVV10": -0.43, "CCSD(T) on a cluster": -0.44, "HSE06-D3(BJ)": -0.33, "rev-vdW-DF2": -0.36, "RPBE": -0.5, "ωB97M-V on a cluster": -0.39}, "agreement": "The slab's 3 methods with dispersion agree on the sign, and span 0.10 eV, or 23% of r²SCAN+rVV10's value. RPBE, without dispersion, has the same sign as r²SCAN+rVV10.", "zero_point_term_to_add_eV": {"r²SCAN+rVV10": -0.03}}, {"quantity": "reaction energy to the lowest product found", "definition": "The same equation's energy, to the lowest product of a separate search over sites and conformers, which a learned potential proposed and DFT relaxed. No path to that product was calculated. This case's series take this value. Its route or site: by a relay. In it Si81 is bonded to F112, O85, O57 and O78; F112 is bonded to Si81.", "eV": {"r²SCAN+rVV10": -0.53, "HSE06-D3(BJ)": -0.42, "rev-vdW-DF2": -0.46, "RPBE": -0.57}, "agreement": "The slab's 3 methods with dispersion agree on the sign, and span 0.11 eV, or 21% of r²SCAN+rVV10's value. RPBE, without dispersion, has the same sign as r²SCAN+rVV10."}], "rate_constants": {"about": "log₁₀ of rates in s⁻¹ over one saddle at one site, by harmonic transition-state theory. Each takes its method's energies, and r²SCAN+rVV10's quantum vibrations of the atoms that the zero-point terms cover, with those under 50 cm⁻¹ raised to that. The spread is that of the methods with dispersion. It isn't the whole error, since tunnelling, other paths, anharmonic motion and the other atoms' entropy are left out. None is given where a barrier is too low for the theory, or from a molecule that the method binds by under 3kT. They haven't been checked against measurements, and aren't rates of growth or etching.", "tables": [{"of": "From the adsorbed complex over saddle 1. The molecule can desorb instead, so this doesn't rank gases by how readily they react.", "rates": [{"celsius": 25, "log10_per_second": {"r²SCAN+rVV10": -5.8, "CCSD(T) on a cluster": -9.3, "HSE06-D3(BJ)": -8.6, "rev-vdW-DF2": -6.8, "RPBE": -13.3, "ωB97M-V on a cluster": -7.4}, "spread_in_decades": 3.5}, {"celsius": 250, "log10_per_second": {"r²SCAN+rVV10": 1.9, "CCSD(T) on a cluster": -0.1, "HSE06-D3(BJ)": 0.3, "rev-vdW-DF2": 1.3, "RPBE": -2.4, "ωB97M-V on a cluster": 1.0}, "spread_in_decades": 2.0}, {"celsius": 600, "log10_per_second": {"r²SCAN+rVV10": 6.0, "CCSD(T) on a cluster": 4.8, "HSE06-D3(BJ)": 5.0, "rev-vdW-DF2": 5.6, "RPBE": 3.4, "ωB97M-V on a cluster": 5.4}, "spread_in_decades": 1.2}]}]}, "notes": ["Where two minima follow each other on the path, the saddle between them wasn't located. They can differ in conformation or in bonding."], "states": {"about": "All of these are r²SCAN+rVV10's, unless a key names another method. An atom's number is its place in the cell, and a bonded neighbour is any atom within about 1.3 times the sum of the covalent radii, which at a saddle can be a mere contact. Energies count from the surface before the step, with any arriving gas far away. An imaginary wavenumber is from DFT's curvature along a direction that the optimiser's model gave, so its size is roughly a lower limit. Stiff vibrations are the harmonic ones above 1300 cm⁻¹, of the atoms around the reacting bonds alone. A slab's gap and edges are those of the whole thin slab at its k-points, surface states and underside included, so they aren't the material's own. Where a molecule has no bound empty level, its LUMO is a state of its box. The dipole is the whole cell's, and is positive where its positive end is on top. Bader's charges are from VASP's smooth valence density, in basins that critic2 found, and in tests lay up to 0.23 e from those of our DFT code (about 6% of Si's, and 10% of H's). ", "in_order": [{"state": "the surface before the step", "is": "a minimum", "lengths_Å": {"Si81–Cl111": 2.04}, "bonded_neighbours_Å": {"Si81": "O85 1.61, O78 1.61, O57 1.61, Cl111 2.04", "Cl111": "Si81 2.04"}, "bader_charges_e": {"Si81": 3.18, "Cl111": -0.76}, "gap_eV": {"r²SCAN+rVV10": 6.64, "HSE06-D3(BJ)": 7.7}, "band_edges_from_the_vacuum_eV": {"r²SCAN+rVV10": {"highest_filled": -8.23, "lowest_empty": -1.58}, "HSE06-D3(BJ)": {"highest_filled": -9.13, "lowest_empty": -1.43}}, "dipole_e_Å": -0.14}, {"state": "the first arriving gas", "is": "a molecule of HF", "lengths_Å": {"F112–H113": 0.92}, "stiff_vibrations_per_cm": [4055], "bonded_neighbours_Å": {"F112": "H113 0.92", "H113": "F112 0.92"}, "bader_charges_e": {"F112": -0.77, "H113": 0.77}, "homo_lumo_gap_eV": {"r²SCAN+rVV10": 9.72, "HSE06-D3(BJ)": 10.73}}, {"state": "the second arriving gas", "is": "a molecule of H₂O", "lengths_Å": {"O114–H115": 0.96}, "stiff_vibrations_per_cm": [1629, 3778, 3882], "bonded_neighbours_Å": {"O114": "H115 0.96, H116 0.96", "H115": "O114 0.96"}, "bader_charges_e": {"O114": -1.25, "H115": 0.62}, "homo_lumo_gap_eV": {"r²SCAN+rVV10": 7.19, "HSE06-D3(BJ)": 7.95}}, {"state": "the adsorbed complex", "is": "a minimum off the path, the lowest that was found with the gas whole, which may lie at another site", "energy_eV": -1.41, "lengths_Å": {"O114–H113": 1.37, "F112–H113": 1.02, "O114–H115": 0.97, "F112–H103": 1.65, "H116–O100": 1.76}, "stiff_vibrations_per_cm": [1343, 1649, 2251, 3426, 3724], "bonded_neighbours_Å": {"O100": "H104 0.97, Si76 1.64", "H103": "O99 0.98", "F112": "H113 1.02", "H113": "F112 1.02", "O114": "H115 0.97, H116 0.98", "H115": "O114 0.97", "H116": "O114 0.98"}, "bader_charges_e": {"O100": -1.52, "H103": 0.71, "F112": -0.81, "H113": 0.75, "O114": -1.3, "H115": 0.68, "H116": 0.68, "sum over the atoms from the gas": 0.0}, "gap_eV": {"r²SCAN+rVV10": 6.54, "HSE06-D3(BJ)": 7.63}, "dipole_e_Å": -0.19}, {"state": "the path's start", "is": "a minimum", "energy_eV": -1.3, "lengths_Å": {"Si81–F112": 5.1, "O114–H113": 1.45, "Cl111–H115": 4.57, "F112–H113": 0.99, "O114–H115": 0.96, "Si81–Cl111": 2.03}, "stiff_vibrations_per_cm": [1652, 2750, 3408, 3834], "bonded_neighbours_Å": {"Si81": "O85 1.61, O78 1.61, O57 1.62, Cl111 2.03", "Cl111": "Si81 2.03", "F112": "H113 0.99", "H113": "F112 0.99", "O114": "H115 0.96, H116 0.98", "H115": "O114 0.96"}, "bader_charges_e": {"Si81": 3.18, "Cl111": -0.75, "F112": -0.82, "H113": 0.77, "O114": -1.31, "H115": 0.65, "sum over the atoms from the gas": 0.0}, "gap_eV": {"r²SCAN+rVV10": 6.63, "HSE06-D3(BJ)": 7.63}, "dipole_e_Å": -0.04}, {"state": "saddle 1", "is": "a saddle", "energy_eV": -0.32, "lengths_Å": {"Si81–F112": 2.06, "O114–H113": 1.24, "Cl111–H115": 2.68, "F112–H113": 1.11, "O114–H115": 0.97, "Si81–Cl111": 2.1}, "angles_deg": {"H113–F112–Si81": 128, "Cl111–Si81–F112": 80, "F112–H113–O114": 172, "H115–O114–H113": 104, "O114–H115–Cl111": 113, "Si81–Cl111–H115": 111}, "stiff_vibrations_per_cm": [1320, 1458, 1537, 1680, 3166, 3752], "bonded_neighbours_Å": {"Si81": "O57 1.63, O78 1.63, O85 1.65, F112 2.06, Cl111 2.10", "Cl111": "Si81 2.10", "F112": "H113 1.11, Si81 2.06", "H113": "F112 1.11, O114 1.24", "O114": "H115 0.97, H116 1.00, H113 1.24", "H115": "O114 0.97"}, "bader_charges_e": {"Si81": 3.19, "Cl111": -0.76, "F112": -0.82, "H113": 0.72, "O114": -1.27, "H115": 0.65}, "gap_eV": {"r²SCAN+rVV10": 6.17, "HSE06-D3(BJ)": 7.02}, "dipole_e_Å": 0.29}, {"state": "intermediate 1", "is": "a minimum", "energy_eV": -0.49, "lengths_Å": {"Si81–F112": 1.69, "O114–H113": 1.01, "Cl111–H115": 1.91, "F112–H113": 2.27, "O114–H115": 1.03, "Si81–Cl111": 2.24}}, {"state": "saddle 2", "is": "a saddle", "energy_eV": -0.46, "lengths_Å": {"Si81–F112": 1.66, "O114–H113": 1.01, "Cl111–H115": 1.89, "F112–H113": 2.36, "O114–H115": 1.05, "Si81–Cl111": 2.36}, "angles_deg": {"H113–F112–Si81": 133, "Cl111–Si81–F112": 79, "F112–H113–O114": 84, "H115–O114–H113": 101, "O114–H115–Cl111": 169, "Si81–Cl111–H115": 94}, "stiff_vibrations_per_cm": [1324, 1681, 1723, 2417, 3008, 3160], "bonded_neighbours_Å": {"Si81": "O78 1.63, O85 1.66, O57 1.68, F112 1.66, Cl111 2.36", "Cl111": "Si81 2.36", "F112": "Si81 1.66", "H113": "O114 1.01", "O114": "H116 1.00, H113 1.01, H115 1.05", "H115": "O114 1.05"}, "bader_charges_e": {"Si81": 3.22, "Cl111": -0.72, "F112": -0.87, "H113": 0.69, "O114": -1.3, "H115": 0.67}, "gap_eV": {"r²SCAN+rVV10": 5.83, "HSE06-D3(BJ)": 6.69}, "dipole_e_Å": 0.11}, {"state": "intermediate 2", "is": "a minimum", "energy_eV": -1.57, "lengths_Å": {"Si81–F112": 1.58, "O114–H113": 1.01, "Cl111–H115": 1.8, "F112–H113": 3.22, "O114–H115": 1.07, "Si81–Cl111": 3.95}, "stiff_vibrations_per_cm": [1485, 1694, 2127, 2962, 3510], "bonded_neighbours_Å": {"Si81": "F112 1.58, O85 1.60, O78 1.61, O57 1.61", "Cl111": "none", "F112": "Si81 1.58", "H113": "O114 1.01", "O114": "H116 0.98, H113 1.01, H115 1.07", "H115": "O114 1.07"}, "bader_charges_e": {"Si81": 3.26, "Cl111": -0.71, "F112": -0.85, "H113": 0.69, "O114": -1.29, "H115": 0.65}, "gap_eV": {"r²SCAN+rVV10": 5.33, "HSE06-D3(BJ)": 6.19}, "dipole_e_Å": -0.49}, {"state": "the path's end", "is": "no minimum, but the point to which the atoms were dragged", "energy_eV": -1.21, "lengths_Å": {"Si81–F112": 1.58, "O114–H113": 0.97, "Cl111–H115": 1.35, "F112–H113": 3.34, "O114–H115": 1.6, "Si81–Cl111": 5.34}}, {"state": "the surface after the step", "is": "a minimum", "lengths_Å": {"Si81–F112": 1.57}, "bonded_neighbours_Å": {"Si81": "F112 1.57, O85 1.61, O57 1.61, O78 1.61", "F112": "Si81 1.57"}, "bader_charges_e": {"Si81": 3.26, "F112": -0.84}, "gap_eV": {"r²SCAN+rVV10": 6.6, "HSE06-D3(BJ)": 7.66}, "band_edges_from_the_vacuum_eV": {"r²SCAN+rVV10": {"highest_filled": -8.2, "lowest_empty": -1.6}, "HSE06-D3(BJ)": {"highest_filled": -9.15, "lowest_empty": -1.49}}, "dipole_e_Å": -0.09}, {"state": "the first leaving gas", "is": "a molecule of HCl", "lengths_Å": {"Cl111–H115": 1.28}, "stiff_vibrations_per_cm": [2976], "bonded_neighbours_Å": {"Cl111": "H115 1.28", "H115": "Cl111 1.28"}, "bader_charges_e": {"Cl111": -0.3, "H115": 0.3}, "homo_lumo_gap_eV": {"r²SCAN+rVV10": 7.79, "HSE06-D3(BJ)": 8.31}}, {"state": "the second leaving gas", "is": "a molecule of H₂O", "lengths_Å": {"O114–H113": 0.96}, "stiff_vibrations_per_cm": [1632, 3778, 3881], "bonded_neighbours_Å": {"H113": "O114 0.96", "O114": "H116 0.96, H113 0.96"}, "bader_charges_e": {"H113": 0.61, "O114": -1.23}, "homo_lumo_gap_eV": {"r²SCAN+rVV10": 7.2, "HSE06-D3(BJ)": 7.95}}]}, "structures": {"about": "Positions in Å of the reacting groups and the atoms that hold them, with the vacuum along +z. The minima and saddles are r²SCAN+rVV10's. The slab is periodic in its plane, so two bonded atoms may be printed a cell apart.", "the path's start": "O57 5.26 11.17 11.65; O78 3.70 13.12 12.41; Si81 5.05 12.33 12.77; O85 6.30 13.35 12.83; Cl111 4.85 11.49 14.60; F112 1.72 10.14 15.95; H113 2.26 9.34 15.77; O114 2.99 8.11 15.50; H115 3.19 7.58 16.28; H116 3.83 8.16 14.98", "saddle 1": "O57 5.50 11.37 11.69; O78 3.70 13.20 12.48; Si81 5.05 12.37 12.89; O85 6.21 13.54 12.82; Cl111 5.38 12.07 14.95; F112 3.72 10.83 13.23; H113 3.59 10.24 14.16; O114 3.55 9.48 15.14; H115 3.95 9.99 15.85; H116 4.23 8.80 14.85", "saddle 2": "O57 5.52 11.52 11.42; O78 3.69 13.21 12.42; Si81 4.98 12.29 12.81; O85 6.26 13.34 12.92; Cl111 4.83 12.53 15.16; F112 4.27 10.84 13.22; H113 2.64 10.26 14.83; O114 3.44 9.96 15.38; H115 4.01 10.84 15.39; H116 3.96 9.32 14.80", "the surface after the step": "O57 5.28 11.16 11.67; O78 3.72 13.11 12.42; Si81 5.08 12.32 12.76; O85 6.33 13.34 12.83; F112 4.94 11.69 14.20"}, "run_times": ["search for the step's paths with the learned potential PET-MAD and D3(BJ) (116 atoms): 4,822 s on 16 vCPUs (AMD EPYC).", "starts for a second search with the learned potential PET-MAD and D3(BJ) (116 atoms): 366 s on 8 vCPUs (AMD EPYC).", "searches for saddles and their ends with a learned potential, and not DFT (116 atoms): 172 s on one shared H100.", "single points on a second search's paths with the learned potential PET-MAD and D3(BJ) (116 atoms): 259 s on 4 vCPUs (AMD EPYC).", "search for the lowest product with the learned potential PET-MAD and D3(BJ), 2 runs (113 to 116 atoms): 241 to 370 s each on 16 vCPUs (AMD EPYC, Intel Xeon).", "first guesses at the step's saddles with the learned potential PET-MAD and D3(BJ) (113 atoms): 515 s on 16 vCPUs (AMD EPYC).", "relaxations with a learned potential, and not DFT (111 atoms): 23 s on one shared H100.", "checks of the proposed structures with the learned potential PET-MAD and D3(BJ) (113 atoms): 47 s on 8 vCPUs (AMD EPYC).", "search for adsorbed complexes with the learned potential PET-MAD and D3(BJ), 2 runs (116 atoms): 1,279 to 1,369 s each on 16 vCPUs (AMD EPYC).", "single points of a molecule or a capped cluster in HSE06-D3(BJ), ωB97M-V, r²SCAN+rVV10, in a triple-zeta basis, in PySCF, 11 runs (2 to 13 atoms): 6 to 110 s each on 8 vCPUs (AMD EPYC, Intel Xeon).", "CCSD(T) of a molecule or a capped cluster in a triple-zeta basis, with MP2 in a quadruple-zeta one, in PySCF, 6 runs (2 to 8 atoms): 5 to 42 s each on 8 vCPUs (AMD EPYC, Intel Xeon).", "CCSD(T) of a molecule or a capped cluster in a triple-zeta basis, with MP2 in a quadruple-zeta one, in PySCF, 5 runs (13 atoms): 140 to 209 s each on 16 vCPUs (AMD EPYC)."]}